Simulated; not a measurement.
{"formula": "CaIn3", "space_group": "I4/mmm", "property": "relaxed structure and formation energy", "method": {"name": "r²SCAN", "program": "dft", "known_error": "On alloys and other crystals with few anions or none in our tests, it missed measured formation enthalpies by 0.05 eV per atom and volumes by 1.5% on average. Its competing phases and elements may have used any of our builds. Put on one zero, their energies agreed within 0.13 meV per atom in nine of ten, but about one magnetic run in fifty ended in another state."}, "notes": ["A learned potential took the relaxation's first steps, and DFT finished it. No distortion of lower symmetry was looked for, except any that an order of spins or orbitals brings, so the crystal may be unstable against one.", "The hull is built from a list of measured and predicted phases of these elements, in the same method. Most of those were relaxed by a learned potential and then loosely by DFT, which in a few left the potential's cell as it was.", "The states at the Fermi level are averaged over about 0.1 eV.", "A label such as In1 counts that element's sites, in the structure's order.", "The formation energy is relative to fcc Ca and tetragonal In."], "structure": {"cell": {"a": 4.624, "c": 9.817}, "sites": [["Ca", "2a", 0, 0, 0], ["In", "2b", 0, 0, 0.5], ["In", "4d", 0, 0.5, 0.25]], "relaxed_in": "r²SCAN", "before_relaxation": {"source": "a calculated one from the Alexandria database", "space_group": "I4/mmm", "cell": {"a": 4.668, "c": 9.853}, "sites": [["Ca", "2a", 0, 0, 0], ["In", "2b", 0, 0, 0.5], ["In", "4d", 0, 0.5, 0.25]]}}, "values": {"formation_energy_eV_per_atom": -0.364, "energy_above_hull_meV_per_atom": 82, "cohesive_energy_eV_per_atom": 2.68, "band_gap_eV": 0.0, "states_at_fermi_level_per_eV_per_atom": 0.49, "unenhanced_sommerfeld_coefficient_mJ_per_K2_per_mol_of_atoms": 1.14, "density_g_per_cm3": 6.08, "volume_Å3_per_atom": 26.24, "magnetic_order": "none", "dimensions_of_bonding": 3, "is_polar": false, "nearest_neighbours_Å": {"Ca–In": 3.27, "In–In": 3.27}, "neighbours": {"Ca": "12 In (4 at 3.27 and 8 at 3.37 Å) [cuboctahedron]", "In1": "4 Ca at 3.27 Å and 8 In at 3.37 Å [cuboctahedron]", "In2": "8 In (4 at 3.27 and 4 at 3.37 Å) and 4 Ca at 3.37 Å [cuboctahedron]"}, "lowest_mixture_of_other_formulas": [{"formula": "CaIn2", "space_group": "P6_3/mmc", "share_of_atoms": 0.75, "formation_energy_eV_per_atom": -0.594, "structure_is_from": "the Materials Project"}, {"formula": "In", "share_of_atoms": 0.25}], "energy_above_that_mixture_meV_per_atom": 82}, "notes_on_the_results": {"notes": ["Another structure of this formula, one built by analogy with a form of EuIn₃, in space group Pm-3m, lies 52 meV per atom below the crystal. That structure has a formation energy of −0.416 eV per atom and 25.5 Å³ per atom, and is listed with 4 atoms in its primitive cell. On its own mesh of k-points, that structure's gap is zero in r²SCAN.", "The relaxed crystal is itself among the listed phases, one built by analogy.", "No moments survive from a start with parallel spins."]}, "run_times": {"relaxation_and_ground_state": ["The learned potential PET-MAD, first guess at the structure, which DFT may not use (4 atoms): 13 s on 4 vCPUs (Intel Xeon).", "r²SCAN single point, 3 runs (4 atoms): from 3 s (400 k-points, light settings) to 9 s (5×5×5 k-mesh, spin-polarised) on 4 vCPUs, summing to 16 s.", "r²SCAN relaxation (4 atoms, 400 k-points, 5 steps): 13 s on 4 vCPUs (Intel Xeon).", "r²SCAN relaxation (4 atoms, 2,025 k-points, 4 steps): 20 s on 16 vCPUs (Intel Xeon).", "r²SCAN single point with band energies (4 atoms, 400 k-points, bands at 199 k-points): 8 s on 4 vCPUs (AMD EPYC).", "Together these used 8.7 vCPU-minutes."]}}